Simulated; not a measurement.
{"reaction": "BiMe2(NHtBu) → BiMe2 + NHtBu", "what": "Loss of NHtBu from (tert-butylamido)dimethylbismuth as a radical, in the gas", "ligands": {"Me": "methyl", "NHtBu": "tert-butylamido"}, "about": "Each species is calculated as one uncharged molecule in vacuum, in its lowest form found, whatever its form in a real solid, liquid or vapour. Molecules are chosen to fill series, and some have never been made.", "series": ["Loss of NHtBu from MMe2(NHtBu) as a radical, in the gas", "Loss of X from BiMe2X as a radical, in the gas", "Loss of NHtBu from Bi(NHtBu)Z2 as a radical, in the gas"], "method": {"program": "The DFT code, in Gaussian basis sets, with all electrons and scalar relativity (X2C).", "structures": "Shapes, conformers and spins were searched with the learned potential OrbMol-v2. The lowest few of each spin were then relaxed in PBE0-D3(BJ), which also gave the harmonic vibrations. That used x2c-TZVPPall on C and H, and the energies' basis on other atoms.", "energies": "Single points on those structures, each with a search for lower electronic states, in x2c-TZVPPall (quadruple zeta from K on) with added diffuse functions, and with no counterpoise correction. Open shells are unrestricted, and so is a singlet where that lowers it. Each species has the spin that is lowest in ωB97M-V, which is the main method. ωB97M(2) is a double hybrid.", "CCSD(T)": "On restricted Hartree–Fock orbitals, in x2c-TZVPPall, plus MP2's change on going to x2c-QZVPPall with added diffuse functions. Hf to Hg instead have cc-pwCVTZ-PP and cc-pwCVQZ-PP, with core potentials. The valence is correlated, with any shells just under it, and the rest is frozen. It isn't extrapolated to a complete basis.", "thermal_terms": "An ideal gas at 1 bar, of rigid rotors with PBE0-D3(BJ)'s unscaled harmonic vibrations. The entropy of modes under about 100 cm⁻¹ is damped by Grimme's formula. Only one conformer counts, so entropies and free energies of floppy molecules are rough. All the methods share these terms, and the spin–orbit shift.", "charges_and_bond_orders": "Intrinsic charges and spin populations come from the DFT code's own form of intrinsic atomic orbitals, and bond orders are Wiberg–Mayer indices in similar orbitals.", "spin_orbit_coupling": "Its shift is that of self-consistent two-component PBE0, in a triple-zeta basis with spin–orbit core potentials on heavy atoms. A light degenerate radical has its first-order lowering instead, and a free F, Cl or Br atom has its hydride's shift plus that lowering (an atom's from the DFT code's built-in PBE atom)."}, "check_against_measurements": "This reaction counts as unchecked, as the check had too few cases like it. On 36 measured main-group bond enthalpies (nearly all to H, halogens or alkyls, and none of them to Ga or In), ωB97M-V is off by a mean of 10 kJ/mol (3.1%), and passes the marks that were set beforehand.", "check_of_the_search": "Of 139 random reactions that were searched again, with 2.5 times the effort and other random starts, 0 of 263 species and 2 of 32 saddles came out over 4 kJ/mol lower. The largest fall in a barrier was 41 kJ/mol (13%). The reaction enthalpies moved by a mean of 0.1 kJ/mol (0.04%). That leaves out 1 whose repeat hadn't ended.", "products_less_reactants": {"enthalpy_at_298_K_kJ_per_mol": {"ωB97M-V": 208.2, "PBE0-D3(BJ)": 202.1, "r²SCAN-D4": 192.4, "ωB97M(2)": 218.7, "CCSD(T)": 215.3}, "agreement": "The 5 values agree on its sign. They span 26 kJ/mol, or 13% of ωB97M-V's.", "its_parts_kJ_per_mol": {"ωB97M-V electronic energy": 227.6, "spin–orbit shift": -9.7, "PBE0-D3(BJ) zero-point energy": -10.6, "heating to 298 K": 1.0}, "PBE0-D3(BJ)_entropy_at_298_K_J_per_mol_K": 184, "ωB97M-V_Gibbs_energy_at_1_bar_kJ_per_mol": {"298 K": 153, "500 K": 114, "700 K": 75}, "D3(BJ)_dispersion's_part_of_PBE0's_value_kJ_per_mol": 18.2}, "the_broken_bond_in_PBE0-D3(BJ)": {"ligand": "NHtBu", "distances_Å": {"Bi–N": 2.152}, "bond_order": 0.85, "relaxed_force_constant_N_per_m": 204, "ligand's_intrinsic_charge_e": -0.36, "ligand's_Bader_charge_e": -0.48, "electronic_energy_to_part_the_unrelaxed_fragments_kJ_per_mol": 226, "their_relaxation_afterwards_kJ_per_mol": {"the rest": 0, "the ligand": -5}}, "ceilings_on_the_rate": {"method": "A rough ceiling, as no path was searched: the equilibrium constant, times the rate at which the two products would rejoin if every collision of hard spheres 5 Å across did so, and at most kT/h. A barrier to rejoining, a change of spin or the need to line up makes the real rate lower, perhaps by powers of ten. It's the forward rate alone, in the high-pressure limit, so a small molecule at a reactor's pressure can be far slower, and a surface far faster. The rates aren't checked against measurements, and an error of 10 kJ/mol changes one 8-fold at 300 °C. The methods share their entropies, whose error can be tenfold too, and isn't in the spread.", "200 °C": {"log10_of_the_rate_per_s": {"ωB97M-V": -3.5, "PBE0-D3(BJ)": -2.8, "r²SCAN-D4": -1.7, "ωB97M(2)": -4.6, "CCSD(T)": -4.2}, "spread_across_methods_in_powers_of_ten": 2.9, "in_ωB97M-V": {"set_by": "the products' parting", "ΔH_kJ_per_mol": 207, "log10_of_the_prefactor_of_exp(−ΔH/RT)_per_s": 19.3}}, "300 °C": {"log10_of_the_rate_per_s": {"ωB97M-V": 0.6, "PBE0-D3(BJ)": 1.1, "r²SCAN-D4": 2.0, "ωB97M(2)": -0.4, "CCSD(T)": -0.1}, "spread_across_methods_in_powers_of_ten": 2.4, "in_ωB97M-V": {"set_by": "the products' parting", "ΔH_kJ_per_mol": 205, "log10_of_the_prefactor_of_exp(−ΔH/RT)_per_s": 19.3}}, "400 °C": {"log10_of_the_rate_per_s": {"ωB97M-V": 3.4, "PBE0-D3(BJ)": 3.9, "r²SCAN-D4": 4.6, "ωB97M(2)": 2.6, "CCSD(T)": 2.8}, "spread_across_methods_in_powers_of_ten": 2.0, "in_ωB97M-V": {"set_by": "the products' parting", "ΔH_kJ_per_mol": 204, "log10_of_the_prefactor_of_exp(−ΔH/RT)_per_s": 19.2}}}, "species": [{"species": "BiMe2(NHtBu)", "name": "(tert-butylamido)dimethylbismuth", "formula": "C6H16BiN", "spin": "singlet", "starts_relaxed": {"by the learned potential": 32, "by DFT, until clearly higher": 2}, "in_PBE0-D3(BJ)": {"bonds_to_the_centre": [{"ligand": "Me", "count": 1, "distances_Å": {"Bi–C": 2.256}, "bond_order": 0.92, "relaxed_force_constant_N_per_m": 175, "ligand's_intrinsic_charge_e": -0.26}, {"ligand": "Me", "count": 1, "distances_Å": {"Bi–C": 2.24}, "bond_order": 0.94, "relaxed_force_constant_N_per_m": 188, "ligand's_intrinsic_charge_e": -0.24}, {"ligand": "NHtBu", "count": 1, "distances_Å": {"Bi–N": 2.152}, "bond_order": 0.85, "relaxed_force_constant_N_per_m": 204, "ligand's_intrinsic_charge_e": -0.36}], "angles_degrees": {"C–Bi–C": [92], "C–Bi–N": [90, 97]}, "centre's_charge_e": {"intrinsic": 0.85, "Bader": 1.12}, "dipole_moment_D": 0.88, "highest_filled_level_eV": -6.19, "orbital_gap_eV": 5.9, "zero_point_energy_kJ_per_mol": 548.6, "entropy_at_298_K_J_per_mol_K": 480, "strongest_harmonic_infrared_bands_[cm⁻¹,km/mol]": [[553, 38], [1249, 99], [3038, 43], [3114, 110], [3135, 41]], "atoms_Å": "Bi 0.000 0.000 0.000; C -0.231 -2.063 -0.886; H -0.946 -2.032 -1.707; H 0.738 -2.392 -1.260; H -0.584 -2.753 -0.121; C 1.113 0.734 -1.799; H 1.939 0.052 -1.997; H 1.500 1.732 -1.600; H 0.443 0.761 -2.659; C 3.301 -1.030 2.829; C 1.853 -0.761 2.427; C 1.312 0.402 3.248; C 1.017 -2.014 2.700; N 1.860 -0.372 1.017; H 3.373 -1.290 3.888; H 3.914 -0.148 2.641; H 3.713 -1.863 2.252; H 1.908 1.298 3.070; H 1.334 0.169 4.314; H 0.275 0.625 2.981; H 1.067 -2.311 3.751; H 1.369 -2.851 2.092; H -0.035 -1.840 2.456; H 2.375 -1.064 0.482"}}, {"species": "BiMe2", "name": "dimethylbismuth", "formula": "C2H6Bi", "spin": "doublet", "⟨S²⟩_in_ωB97M-V": 0.753, "starts_relaxed": {"by the learned potential": 16, "by DFT, until clearly higher": 1}, "in_PBE0-D3(BJ)": {"bonds_to_the_centre": [{"ligand": "Me", "count": 2, "distances_Å": {"Bi–C": 2.253}, "bond_order": 0.97, "relaxed_force_constant_N_per_m": 180, "ligand's_intrinsic_charge_e": -0.23}], "angles_degrees": {"C–Bi–C": [92]}, "centre's_charge_e": {"intrinsic": 0.46, "Bader": 0.62}, "centre's_intrinsic_spin_population": 1.03, "dipole_moment_D": 0.12, "highest_filled_level_eV": -5.34, "orbital_gap_eV": 3.03, "zero_point_energy_kJ_per_mol": 186.1, "entropy_at_298_K_J_per_mol_K": 333, "strongest_harmonic_infrared_bands_[cm⁻¹,km/mol]": [[478, 44], [803, 18], [1453, 11], [3060, 27], [3169, 14]], "atoms_Å": "Bi 0.000 0.000 0.000; C 0.480 -0.952 -1.985; H -0.381 -0.852 -2.646; H 0.712 -2.006 -1.841; H 1.336 -0.442 -2.425; C -0.292 2.024 -0.948; H -1.078 1.960 -1.699; H 0.639 2.332 -1.423; H -0.571 2.747 -0.183"}}, {"species": "NHtBu", "name": "tert-butylaminyl radical", "formula": "C4H10N", "smiles": "CC(C)(C)[NH]", "spin": "doublet", "⟨S²⟩_in_ωB97M-V": 0.754}], "run_times": ["search over shapes, conformers and spins, with the learned potential OrbMol-v2, 3 runs (9 to 24 atoms): 22 to 169 s each on 4 vCPUs (AMD EPYC).", "PBE0-D3(BJ) relaxations and vibrations, in the DFT code (24 atoms): 414 s on 8 vCPUs (AMD EPYC).", "single points in four functionals, with PBE0's charges and bond orders, in the DFT code (24 atoms): 216 s on 8 vCPUs (AMD EPYC).", "PBE0-D3(BJ) relaxations and vibrations, in the DFT code, 2 runs (9 to 15 atoms): 48 to 160 s each on 4 vCPUs (AMD EPYC).", "single points in four functionals, with PBE0's charges and bond orders, in the DFT code, 2 runs (9 to 15 atoms): 63 to 65 s each on 4 vCPUs (AMD EPYC).", "PBE0 single points without and with spin–orbit coupling, in the DFT code (24 atoms): 19 s on 8 vCPUs (AMD EPYC).", "CCSD(T) in a triple-zeta basis, and MP2 in a quadruple-zeta one, in the DFT code (24 atoms): 653 s on 32 vCPUs (AMD EPYC).", "PBE0 single points without and with spin–orbit coupling, in the DFT code, 2 runs (9 to 15 atoms): 11 to 109 s each on 4 vCPUs (AMD EPYC).", "CCSD(T) in a triple-zeta basis, and MP2 in a quadruple-zeta one, in the DFT code, 2 runs (9 to 15 atoms): 61 to 133 s each on 16 vCPUs (AMD EPYC).", "PBE0-D3(BJ) single points of the two unrelaxed fragments, in the DFT code (9 atoms): 11 s on 8 vCPUs (AMD EPYC)."]}